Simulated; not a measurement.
{"series": "Wet etching by water, with 1 further water molecule: Si(OH)₃ bound to another Si through O", "what_changes": "the group that leaves", "about": "These values are gathered from the members' own records, and the series may have further members that aren't given here. A pair of members is compared in the methods that have both. The methods disagree on it if two put it in opposite orders, each by more than any stated margin, and it's otherwise too close to tell if one is within that margin. Signs are counted likewise. A percentage is null where the mean size is within the margin. Agreement between methods doesn't show that they're right.", "quantities": [{"quantity": "the free-energy barrier at 25 °C, in kJ/mol, as the largest rise from the separate reactants, their complex or an intermediate", "methods_and_checks": ["Each cluster is a free molecule, whose name gives the bond that breaks after a dash, or as atoms 1 and 2 of its SMILES, and one step's rate isn't a film's etch rate. The functionals' values are def2-TZVPD single points by PySCF 2.15.1, in SMD water unless another continuum is named, on B3LYP-D4's structures, which a learned potential proposed, and with B3LYP-D4's vibrations. Any CCSD(T) is Psi4 1.11's DLPNO, with MP2's correction to the basis limit and ωB97M-V's solvation. The separate reactants are the cluster alone, and the etchant with its waters, each at 1 mol/L but for water, which is pure. Every method's barrier is along the path whose top is the lowest found by ωB97M-V, though it may start from a minimum beside that path, and every method's highest free energy is on that same path, which needn't be the lowest by the other methods. These calculations missed their check against measurements. ωB97M-V's barriers are 13 kJ/mol (17%) off on average for molecules in water, and order 49 of 53 clearly different pairs rightly, but its differences are about as far off as the measured ones are large. Against films' etch rates it's 27 kJ/mol (30%) off for Si, Ge and their compounds, and 44 (54%) too low for metals' oxides. It orders only 24 of 35 clear pairs of films rightly, and wrongly makes nitride faster than silica in dilute HF, and Ge slower than Si in H₂O₂."], "members": [{"member": "Si(OH)₃–OSiH₃", "note": "Associative.", "ωB97M-V": 112.5, "PBE0-D3(BJ)": 109.2, "r²SCAN-D4": 100.1, "LC-ωPBE-D3(BJ)": 112.3, "CCSD(T)": 121.7, "ωB97M-V in C-PCM": 117.2}, {"member": "Si(OH)₃–OSi(OH)₃", "note": "Associative.", "ωB97M-V": 108.0, "PBE0-D3(BJ)": 106.3, "r²SCAN-D4": 98.4, "LC-ωPBE-D3(BJ)": 108.6, "CCSD(T)": 117.2, "ωB97M-V in C-PCM": 110.7}], "agreement": {"margin": 4.0, "all methods": {"on_each_member's_sign": {"agree": 2, "disagree": 0}, "on_each_pair's_order": {"agree": 0, "disagree": 0, "too_close_to_tell": 1}}, "PBE0-D3(BJ) against ωB97M-V": {"on_each_member's_sign": {"agree": 2, "disagree": 0}, "on_each_pair's_order": {"agree": 0, "disagree": 0, "too_close_to_tell": 1}, "mean_difference": -2.5, "mean_absolute_difference_as_percent_of_the_mean_size": 2.3, "mean_absolute_difference_in_changes_between_members_as_percent_of_their_mean_size": 35.6}, "r²SCAN-D4 against ωB97M-V": {"on_each_member's_sign": {"agree": 2, "disagree": 0}, "on_each_pair's_order": {"agree": 0, "disagree": 0, "too_close_to_tell": 1}, "mean_difference": -11.0, "mean_absolute_difference_as_percent_of_the_mean_size": 10.0, "mean_absolute_difference_in_changes_between_members_as_percent_of_their_mean_size": 62.2}, "LC-ωPBE-D3(BJ) against ωB97M-V": {"on_each_member's_sign": {"agree": 2, "disagree": 0}, "on_each_pair's_order": {"agree": 0, "disagree": 0, "too_close_to_tell": 1}, "mean_difference": 0.2, "mean_absolute_difference_as_percent_of_the_mean_size": 0.4, "mean_absolute_difference_in_changes_between_members_as_percent_of_their_mean_size": 17.8}, "CCSD(T) against ωB97M-V": {"on_each_member's_sign": {"agree": 2, "disagree": 0}, "on_each_pair's_order": {"agree": 1, "disagree": 0}, "mean_difference": 9.2, "mean_absolute_difference_as_percent_of_the_mean_size": 8.3, "mean_absolute_difference_in_changes_between_members_as_percent_of_their_mean_size": 0.0}, "ωB97M-V in C-PCM against ωB97M-V": {"on_each_member's_sign": {"agree": 2, "disagree": 0}, "on_each_pair's_order": {"agree": 1, "disagree": 0}, "mean_difference": 3.7, "mean_absolute_difference_as_percent_of_the_mean_size": 3.4, "mean_absolute_difference_in_changes_between_members_as_percent_of_their_mean_size": 44.4}}}, {"quantity": "the path's highest free energy above the separate reactants at 25 °C, in kJ/mol", "methods_and_checks": ["Each cluster is a free molecule, whose name gives the bond that breaks after a dash, or as atoms 1 and 2 of its SMILES, and one step's rate isn't a film's etch rate. The functionals' values are def2-TZVPD single points by PySCF 2.15.1, in SMD water unless another continuum is named, on B3LYP-D4's structures, which a learned potential proposed, and with B3LYP-D4's vibrations. Any CCSD(T) is Psi4 1.11's DLPNO, with MP2's correction to the basis limit and ωB97M-V's solvation. The separate reactants are the cluster alone, and the etchant with its waters, each at 1 mol/L but for water, which is pure. Every method's barrier is along the path whose top is the lowest found by ωB97M-V, though it may start from a minimum beside that path, and every method's highest free energy is on that same path, which needn't be the lowest by the other methods. These calculations missed their check against measurements. ωB97M-V's barriers are 13 kJ/mol (17%) off on average for molecules in water, and order 49 of 53 clearly different pairs rightly, but its differences are about as far off as the measured ones are large. Against films' etch rates it's 27 kJ/mol (30%) off for Si, Ge and their compounds, and 44 (54%) too low for metals' oxides. It orders only 24 of 35 clear pairs of films rightly, and wrongly makes nitride faster than silica in dilute HF, and Ge slower than Si in H₂O₂."], "members": [{"member": "Si(OH)₃–OSiH₃", "ωB97M-V": 112.5, "PBE0-D3(BJ)": 109.2, "r²SCAN-D4": 100.1, "LC-ωPBE-D3(BJ)": 112.3, "CCSD(T)": 121.7, "ωB97M-V in C-PCM": 117.2}, {"member": "Si(OH)₃–OSi(OH)₃", "ωB97M-V": 108.0, "PBE0-D3(BJ)": 104.3, "r²SCAN-D4": 95.8, "LC-ωPBE-D3(BJ)": 108.6, "CCSD(T)": 117.2, "ωB97M-V in C-PCM": 110.7}], "agreement": {"margin": 4.0, "all methods": {"on_each_member's_sign": {"agree": 2, "disagree": 0}, "on_each_pair's_order": {"agree": 0, "disagree": 0, "too_close_to_tell": 1}}, "PBE0-D3(BJ) against ωB97M-V": {"on_each_member's_sign": {"agree": 2, "disagree": 0}, "on_each_pair's_order": {"agree": 1, "disagree": 0}, "mean_difference": -3.5, "mean_absolute_difference_as_percent_of_the_mean_size": 3.2, "mean_absolute_difference_in_changes_between_members_as_percent_of_their_mean_size": 8.9}, "r²SCAN-D4 against ωB97M-V": {"on_each_member's_sign": {"agree": 2, "disagree": 0}, "on_each_pair's_order": {"agree": 1, "disagree": 0}, "mean_difference": -12.3, "mean_absolute_difference_as_percent_of_the_mean_size": 11.2, "mean_absolute_difference_in_changes_between_members_as_percent_of_their_mean_size": 4.4}, "LC-ωPBE-D3(BJ) against ωB97M-V": {"on_each_member's_sign": {"agree": 2, "disagree": 0}, "on_each_pair's_order": {"agree": 0, "disagree": 0, "too_close_to_tell": 1}, "mean_difference": 0.2, "mean_absolute_difference_as_percent_of_the_mean_size": 0.4, "mean_absolute_difference_in_changes_between_members_as_percent_of_their_mean_size": 17.8}, "CCSD(T) against ωB97M-V": {"on_each_member's_sign": {"agree": 2, "disagree": 0}, "on_each_pair's_order": {"agree": 1, "disagree": 0}, "mean_difference": 9.2, "mean_absolute_difference_as_percent_of_the_mean_size": 8.3, "mean_absolute_difference_in_changes_between_members_as_percent_of_their_mean_size": 0.0}, "ωB97M-V in C-PCM against ωB97M-V": {"on_each_member's_sign": {"agree": 2, "disagree": 0}, "on_each_pair's_order": {"agree": 1, "disagree": 0}, "mean_difference": 3.7, "mean_absolute_difference_as_percent_of_the_mean_size": 3.4, "mean_absolute_difference_in_changes_between_members_as_percent_of_their_mean_size": 44.4}}}, {"quantity": "the free energy of the whole reaction with the neutral reagent, between separate molecules with no explicit water at 25 °C, in kJ/mol", "methods_and_checks": ["Each cluster is a free molecule, whose name gives the bond that breaks after a dash, or as atoms 1 and 2 of its SMILES, and one step's rate isn't a film's etch rate. The functionals' values are def2-TZVPD single points by PySCF 2.15.1, in SMD water unless another continuum is named, on B3LYP-D4's structures, which a learned potential proposed, and with B3LYP-D4's vibrations. Any CCSD(T) is Psi4 1.11's DLPNO, with MP2's correction to the basis limit and ωB97M-V's solvation. The separate reactants are the cluster alone, and the etchant with its waters, each at 1 mol/L but for water, which is pure.", "Against eight measured equilibria, ωB97M-V's net reactions are 28 kJ/mol (109%) too favourable for the four in which HF replaces a borate's OH, and 6 (47%) off on average for the rest."], "members": [{"member": "Si(OH)₃–OSiH₃", "ωB97M-V": 4.7, "PBE0-D3(BJ)": 5.0, "r²SCAN-D4": 3.9, "LC-ωPBE-D3(BJ)": 6.6, "CCSD(T)": 7.1, "ωB97M-V in C-PCM": 5.4}, {"member": "Si(OH)₃–OSi(OH)₃", "ωB97M-V": 0.0, "PBE0-D3(BJ)": 0.2, "r²SCAN-D4": -0.7, "LC-ωPBE-D3(BJ)": 1.8, "CCSD(T)": 1.7, "ωB97M-V in C-PCM": 1.0}], "agreement": {"margin": 4.0, "all methods": {"on_each_member's_sign": {"agree": 0, "disagree": 0, "too_close_to_tell": 2}, "on_each_pair's_order": {"agree": 1, "disagree": 0}}, "PBE0-D3(BJ) against ωB97M-V": {"on_each_member's_sign": {"agree": 1, "disagree": 0, "too_close_to_tell": 1}, "on_each_pair's_order": {"agree": 1, "disagree": 0}, "mean_difference": 0.25, "mean_absolute_difference_as_percent_of_the_mean_size": null, "mean_absolute_difference_in_changes_between_members_as_percent_of_their_mean_size": 2.1}, "r²SCAN-D4 against ωB97M-V": {"on_each_member's_sign": {"agree": 0, "disagree": 0, "too_close_to_tell": 2}, "on_each_pair's_order": {"agree": 1, "disagree": 0}, "mean_difference": -0.75, "mean_absolute_difference_as_percent_of_the_mean_size": null, "mean_absolute_difference_in_changes_between_members_as_percent_of_their_mean_size": 2.1}, "LC-ωPBE-D3(BJ) against ωB97M-V": {"on_each_member's_sign": {"agree": 1, "disagree": 0, "too_close_to_tell": 1}, "on_each_pair's_order": {"agree": 1, "disagree": 0}, "mean_difference": 1.85, "mean_absolute_difference_as_percent_of_the_mean_size": null, "mean_absolute_difference_in_changes_between_members_as_percent_of_their_mean_size": 2.1}, "CCSD(T) against ωB97M-V": {"on_each_member's_sign": {"agree": 1, "disagree": 0, "too_close_to_tell": 1}, "on_each_pair's_order": {"agree": 1, "disagree": 0}, "mean_difference": 2.05, "mean_absolute_difference_as_percent_of_the_mean_size": null, "mean_absolute_difference_in_changes_between_members_as_percent_of_their_mean_size": 14.9}, "ωB97M-V in C-PCM against ωB97M-V": {"on_each_member's_sign": {"agree": 1, "disagree": 0, "too_close_to_tell": 1}, "on_each_pair's_order": {"agree": 1, "disagree": 0}, "mean_difference": 0.85, "mean_absolute_difference_as_percent_of_the_mean_size": null, "mean_absolute_difference_in_changes_between_members_as_percent_of_their_mean_size": 6.4}}}]}